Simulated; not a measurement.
{"formula": "Ca2CuHfSe5", "space_group": "Cmc2_1", "property": "relaxed structure and formation energy", "method": {"name": "r²SCAN", "program": "dft", "known_error": "On compounds other than oxides and halides in our tests, it missed measured formation enthalpies by 0.06 eV per atom and volumes by 1.6% on average. Its competing phases and elements may have used any of our builds. Put on one zero, their energies agreed within 0.13 meV per atom in nine of ten, but about one magnetic run in fifty ended in another state."}, "notes": ["A learned potential took the relaxation's first steps, and DFT finished it. No distortion of lower symmetry was looked for, except any that an order of spins or orbitals brings, so the crystal may be unstable against one.", "The values with spin–orbit coupling rest on a further run, with no atom moved. All the others leave it out.", "The hull is built from a list of measured and predicted phases of these elements, in the same method. Most of those were relaxed by a learned potential and then loosely by DFT, which in a few left the potential's cell as it was.", "In our tests the cohesive energies of 22 transition metals missed by 0.4 eV per atom on average, and a compound carries its elements' errors in proportion.", "The states at the Fermi level are averaged over about 0.1 eV.", "A label such as Ca1 counts that element's sites, in the structure's order.", "Our list of phases has no other structure of this formula, so none was compared."], "values": {"formation_energy_eV_per_atom": -1.513, "energy_above_hull_meV_per_atom": 84, "cohesive_energy_eV_per_atom": 4.52, "band_gap_eV": 0.0, "states_at_fermi_level_per_eV_per_atom": 0.34, "unenhanced_sommerfeld_coefficient_mJ_per_K2_per_mol_of_atoms": 0.81, "density_g_per_cm3": 5.7, "volume_Å3_per_atom": 23.19, "magnetic_order": "none", "formation_energy_with_spin_orbit_eV_per_atom": -1.512, "band_gap_with_spin_orbit_eV": 0.0, "states_at_fermi_level_with_spin_orbit_per_eV_per_atom": 0.33, "dimensions_of_bonding": 3, "is_polar": true, "nearest_neighbours_Å": {"Cu–Se": 2.35, "Hf–Se": 2.68, "Ca–Se": 2.95}, "neighbours": {"Ca1": "8 Se at 2.95 to 3.33 Å", "Ca2": "9 Se (7 at 2.95 to 3.24 and 2 at 3.82 to 3.84 Å)", "Cu": "4 Se (1 at 2.35, 2 at 2.36 and 1 at 2.46 Å) and 2 Hf at 3.19 Å [CuSe₄ tetrahedron, angles 100 to 113°]", "Hf": "6 Se (3 at 2.68, 1 at 2.69 and 2 at 2.70 Å) and 2 Cu at 3.19 Å [HfSe₆ octahedron, angles 88 to 94°]", "Se1": "2 Cu at 2.36 Å (111° apart), 1 Hf at 2.68 Å and 3 Ca (1 at 3.29, 1 at 3.82 and 1 at 3.84 Å)", "Se2": "2 Hf at 2.68 Å (92° apart) and 3 Ca at 3.16 Å", "Se3": "1 Cu at 2.46 Å, 2 Hf at 2.70 Å and 3 Ca (1 at 3.24 and 2 at 3.33 Å)", "Se4": "1 Hf at 2.69 Å and 4 Ca (2 at 2.95 and 2 at 2.98 Å)", "Se5": "1 Cu at 2.35 Å and 4 Ca (2 at 2.95 and 2 at 2.97 Å)"}, "shortest_distances_of_other_pairs_Å": {"Ca–Cu": 3.73, "Ca–Ca": 3.88, "Cu–Cu": 3.88, "Hf–Hf": 3.88}, "lowest_mixture_of_other_formulas": [{"formula": "CaSe", "space_group": "Fm-3m", "share_of_atoms": 0.444, "formation_energy_eV_per_atom": -2.324, "structure_is_from": "the Materials Project"}, {"formula": "HfSe2", "space_group": "P-3m1", "share_of_atoms": 0.333, "formation_energy_eV_per_atom": -1.554, "structure_is_from": "the Materials Project"}, {"formula": "CuSe", "space_group": "P-3m1", "share_of_atoms": 0.222, "formation_energy_eV_per_atom": -0.203, "structure_is_from": "our own calculations"}], "energy_above_that_mixture_meV_per_atom": 84}, "structure": {"cell": {"a": 3.875, "b": 17.542, "c": 12.283}, "sites": [["Ca", "4a", 0, 0.1136, 0], ["Ca", "4a", 0, 0.119, 0.3522], ["Cu", "4a", 0, 0.4342, 0.2495], ["Hf", "4a", 0, 0.1968, 0.6626], ["Se", "4a", 0, 0.0443, 0.6446], ["Se", "4a", 0, 0.2935, 0.0122], ["Se", "4a", 0, 0.302, 0.3156], ["Se", "4a", 0, 0.3498, 0.673], ["Se", "4a", 0, 0.5006, 0.416]], "relaxed_in": "r²SCAN", "before_relaxation": {"source": "a calculated one from the Alexandria database", "space_group": "Cmc2_1", "cell": {"a": 3.884, "b": 17.704, "c": 12.281}, "sites": [["Ca", "4a", 0, 0.1155, 0], ["Ca", "4a", 0, 0.1169, 0.3534], ["Cu", "4a", 0, 0.4314, 0.2503], ["Hf", "4a", 0, 0.195, 0.6637], ["Se", "4a", 0, 0.0442, 0.6434], ["Se", "4a", 0, 0.2942, 0.0122], ["Se", "4a", 0, 0.301, 0.318], ["Se", "4a", 0, 0.3483, 0.6741], ["Se", "4a", 0, 0.4993, 0.4181]]}}, "notes_on_the_results": {"notes": ["Through its 8 Se, Ca1 shares faces with 4 Ca, edges with 2 Ca, 2 Cu and 3 Hf, and corners with 4 Ca, 2 Cu and 3 Hf. Through its 9 Se, Ca2 shares faces with 4 Ca and 1 Hf, edges with 2 Ca, 2 Cu and 2 Hf, and corners with 6 Ca, 3 Cu and 3 Hf. Through its 4 Se, Cu shares edges with 4 Ca and 2 Hf, and corners with 5 Ca and 2 Cu (Cu–Se–Cu 111°). Through its 6 Se, Hf shares a face with 1 Ca, edges with 5 Ca, 2 Cu and 2 Hf, and corners with 6 Ca.", "The formation energy is relative to fcc Ca, fcc Cu, hcp Hf and trigonal Se.", "No lower state came from starting with parallel or opposed spins."]}, "run_times": {"relaxation_and_ground_state": ["The learned potential PET-MAD, first guess at the structure, which DFT may not use (18 atoms): 13 s on 4 vCPUs (AMD EPYC).", "r²SCAN single point, 2 runs (18 atoms): 42 s (80 k-points, light settings) and 43 s (24 k-points, spin-polarised) on 4 vCPUs (AMD EPYC).", "r²SCAN single point, 9 runs: from 24 s (18 atoms, 80 k-points, spin-polarised, light settings) to 75 s (36 atoms, 40 k-points, spin-polarised, light settings) on 16 vCPUs (AMD EPYC), summing to 7.1 min.", "r²SCAN relaxation (18 atoms, 120 k-points, 6 steps): 38 s on 16 vCPUs (AMD EPYC).", "r²SCAN single point with band energies (18 atoms, 120 k-points, bands at 133 k-points): 58 s on 16 vCPUs (AMD EPYC).", "r²SCAN single point with density of states (18 atoms, 81 k-points, 648-point k-mesh for the density of states): 45 s on 16 vCPUs (AMD EPYC).", "r²SCAN+SOC single point with density of states (18 atoms, 81 k-points, 648-point k-mesh for the density of states): 2.8 min on 16 vCPUs (AMD EPYC).", "Together these used 3.4 vCPU-hours."]}}